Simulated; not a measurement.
{"formula": "La3SbO7", "space_group": "Cmcm", "property": "effective masses", "method": {"name": "r²SCAN without spin–orbit coupling or phonons, as the bare bands' conductivity masses, averaged over each edge's carriers at 300 K", "program": "The DFT code and BoltzTraP2 26.3.1", "known_error": "In our tests against HSE06 with spin–orbit coupling, r²SCAN's mean masses were 8% off for the electrons of 12 semiconductors and 13% off for the holes of nine, which were mostly too light."}, "notes": ["A carrier's mass is the harmonic mean over directions.", "The distance to the next band is the least at one k-point, among the states within 0.1 eV of the edge.", "Coordinates of k are in the reciprocal axes of the conventional cell.", "The remaining notes are on the crystal's structure and ground state.", "The gap in r²SCAN is typically 20 to 30% too narrow, by our tests."], "caution": "The crystal's structure or ground state is in some doubt; see the notes after the results.", "structure": {"cell": {"a": 11.181, "b": 7.618, "c": 7.765}, "sites": [["La", "4a", 0, 0, 0], ["La", "8g", 0.2275, 0.2968, 0.25], ["Sb", "4b", 0, 0.5, 0], ["O", "4c", 0, 0.4242, 0.25], ["O", "8g", 0.1305, 0.0236, 0.25], ["O", "16h", 0.1243, 0.3167, 0.5345]], "relaxed_in": "r²SCAN", "starting_structure": "a calculated one from the Materials Project"}, "values": {"electron_mass_mₑ": 0.65, "electron_masses_by_direction_mₑ": {"along a": 0.52, "along b": 0.73, "along c": 0.76}, "electron_density_of_states_mass_mₑ": 0.64, "effective_density_of_conduction_states_at_300_K_per_cm3": 1.3e+19, "conduction_bottom_at": "Γ", "distance_to_the_next_conduction_band_eV": 1.11, "hole_mass_mₑ": 2.1, "hole_masses_by_direction_mₑ": {"along b": 1.1, "along a": 2.9, "along c": 5.5}, "hole_density_of_states_mass_mₑ": 2.5, "effective_density_of_valence_states_at_300_K_per_cm3": 1e+20, "valence_top_at": "zone-boundary point k = (1, 0, 0)", "distance_to_the_next_valence_band_eV": 0.02}, "ground_state": {"method": "r²SCAN", "program": "dft", "energy_above_hull_meV_per_atom": 0, "magnetic_order": "none"}, "notes_on_the_results": {"notes": ["The remaining notes are on the crystal's structure and ground state.", "Learned potentials relaxed some other structures of this formula and put them higher, and DFT didn't calculate them, so one may still be lower."]}, "run_times": {"this_property": ["r²SCAN single point with band energies, 5 runs (22 atoms, 36 k-points): from 12 s (bands at 39 k-points) to 32 s (bands at 320 k-points) on 16 vCPUs, summing to 1.9 min.", "BoltzTraP2, band interpolation and Boltzmann transport (22 atoms, 7 bands, 314 irreducible k-points): 5 s on 4 vCPUs (Intel Xeon).", "Together these used 30 vCPU-minutes."]}}